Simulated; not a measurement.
{"formula": "Na2Cr2TiTe6", "space_group": "C2/m", "property": "Bader charges", "method": {"name": "r²SCAN+rVV10, with Bader's analysis of the density", "program": "our DFT code", "known_error": "In our tests on over 100 crystals, our DFT code's and VASP's mean charges of an element differed by 0.01 e in the median, and by about 0.3 e at most, in perchlorates, where our DFT code's match a calculation with all the electrons."}, "notes": ["A Bader charge is not an oxidation state: in a salt it's usually smaller, and in an alloy it also counts how the atoms share the space.", "Our own script averages the atoms' charges, and gives any maximum of the density on a bond between two like atoms of a non-metal or metalloid to those atoms.", "Electrons between the atoms, as in an electride, count as an atom's unless the density has a maximum there.", "The values leave out spin–orbit coupling.", "The remaining notes are on the crystal's structure and ground state.", "r²SCAN+rVV10 can give a metal moments that are too large, or that the real one lacks, and can choose the wrong order."], "caution": "The crystal's structure or ground state is in some doubt; see the notes after the results.", "structure": {"cell": {"a": 6.862, "b": 11.856, "c": 7.83, "beta": 106.83}, "sites": [["Na", "4g", 0, 0.1646, 0], ["Cr", "4h", 0, 0.3317, 0.5], ["Ti", "2c", 0, 0, 0.5], ["Te", "4i", 0.2701, 0, 0.2925], ["Te", "8j", 0.239, 0.1675, 0.7082]], "relaxed_in": "r²SCAN+rVV10", "starting_structure": "a calculated one from the Alexandria database"}, "values": {"mean_charges_e": {"Na": 0.84, "Cr": 1.03, "Ti": 1.56, "Te": -0.89}, "mean_basin_volumes_Å3": {"Na": 10.1, "Cr": 12.2, "Ti": 11.1, "Te": 41.4}}, "ground_state": {"method": "r²SCAN+rVV10", "program": "our DFT code", "energy_above_hull_meV_per_atom": 34, "magnetic_order": "ferromagnetic", "kind_of_order_is_decided_in_this_method": false}, "notes_on_the_results": {"notes": ["The remaining notes are on the crystal's structure and ground state.", "The magnetic order is undecided, since the lowest states are too close to rank with confidence.", "The ground state's bands, in r²SCAN+rVV10, touch or overlap only slightly, and that functional can close a real gap.", "Spin–orbit coupling takes the ground state's density of states at the Fermi level from 0.11 to 0.16 per eV per atom."]}, "run_times": {"this_property": ["Our DFT code, r²SCAN+rVV10 single point with Bader charges (11 atoms, 336 k-points, spin-polarised): 88 s on 16 vCPUs (Intel Xeon)."]}}